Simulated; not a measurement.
{"formula": "KNiH9C2O10", "space_group": "P-1", "property": "magnetic ordering temperature, exchange couplings and magnons", "method": {"name": "r²SCAN+U (U = 2.4 eV on Ni) fit to collinear orders' energies, with a classical Monte Carlo", "program": "The DFT code and UppASD 6.0.2", "known_error": "On oxides and fluorides with a U it was mostly too low, and came within a quarter of the measured ordering temperature for 7 of 9 in our first test but only 1 of 11 in a second, where it gave 0.1 to 2 times the measured one, and it was far too high for a ferromagnetic iodide."}, "notes": ["These values belong to the calculated collinear order, which may well not be the real one, and another order would have others.", "The couplings are from the energies of collinear orders, with the relaxed crystal held. 14 runs were made, in cells of up to 46 atoms. The k-meshes have 24 to 36 points.", "The model leaves out anisotropy, which can hold a collinear order against a small gain.", "The Curie–Weiss temperature is much rougher than an ordering temperature, and can have the wrong sign where couplings compete.", "A coupling's neighbours are the number of such pairs that an atom of its first site has, on average.", "With the same couplings, quantum spins S would have mean-field and Curie–Weiss temperatures (S + 1)/S times as large as these classical ones.", "With a U the couplings and magnons may still be too strong. Classical spins order too low, which can hide that in the temperature.", "The remaining notes are on the crystal's structure and ground state.", "In our tests on oxides of divalent Mn or Ni, the gap in r²SCAN with a U was mostly too narrow, by up to 1.8 eV.", "r²SCAN+U can choose the wrong magnetic order, or give one to a crystal that really has none."], "caution": "Some of these results are doubtful; see the notes after them.", "structure": {"cell": {"a": 5.335, "b": 6.618, "c": 6.928, "alpha": 63.34, "beta": 90.42, "gamma": 72.32}, "sites": [["K", "1a", 0, 0, 0], ["Ni", "1h", 0.5, 0.5, 0.5], ["H", "1c", 0, 0.5, 0], ["H", "2i", -0.0076, 0.3398, 0.4243], ["H", "2i", 0.1997, 0.7941, 0.5956], ["H", "2i", 0.3641, 0.2536, 0.8734], ["H", "2i", 0.4238, 0.0855, 0.7559], ["C", "2i", 0.3695, 0.3086, 0.2053], ["O", "2i", 0.1381, 0.7321, 0.504], ["O", "2i", 0.1998, 0.3279, 0.0536], ["O", "2i", 0.2831, 0.4387, 0.2983], ["O", "2i", 0.3945, 0.8386, 0.7497], ["O", "2i", 0.4694, 0.2117, 0.7721]], "relaxed_in": "r²SCAN+U (U = 2.4 eV on Ni)", "starting_structure": "a calculated one from the Open Quantum Materials Database"}, "values": {"curie_temperature_K": null, "mean_field_temperature_K": null, "curie_weiss_temperature_K": -1.6, "model_keeps_the_order": false, "magnon_bandwidth_meV": null, "mean_spins_with_what_they_induce_μB": {"Ni": 2.0}, "chief_couplings": [{"pair": "Ni–Ni", "distance_Å": 5.34, "neighbours": 2, "J_meV": -0.01}, {"pair": "Ni–Ni", "distance_Å": 6.62, "neighbours": 2, "J_meV": 0.01}, {"pair": "Ni–Ni", "distance_Å": 6.93, "neighbours": 2, "J_meV": -0.03}, {"pair": "Ni–Ni", "distance_Å": 7.12, "neighbours": 2, "J_meV": -0.13}, {"pair": "Ni–Ni", "distance_Å": 7.12, "neighbours": 2, "J_meV": -0.04}, {"pair": "Ni–Ni", "distance_Å": 7.56, "neighbours": 2, "J_meV": 0.0}, {"pair": "Ni–Ni", "distance_Å": 8.71, "neighbours": 2, "J_meV": -0.01}]}, "ground_state": {"method": "r²SCAN+U", "program": "dft", "energy_above_hull_meV_per_atom": 0, "magnetic_order": "ferromagnetic", "kind_of_order_is_decided_in_this_method": false}, "notes_on_the_results": {"notes": ["They are fitted to E = −Σ J e·e over pairs of unit vectors, so a positive J favours parallel spins. There are 7 couplings, out to 8.7 Å, which take in those of longer bonds. They have as many terms as there are energies, so nothing tests the fit. One of the orders lies 0.40 meV per spin below the calculated order.", "All of one atom's couplings add up to: Ni −0.40 meV.", "Cooled in UppASD, the model ends in another collinear order, 0.40 meV per spin below this order. In that state the Ni–Ni pairs at 6.93 Å that are parallel in this order have a mean cosine of −1.00, and the Ni–Ni pairs at 7.12 Å that are parallel in this order have a mean cosine of −1.00.", "In a classical Monte Carlo (UppASD) the cooled state orders at 0.96 K, against 1.5 K in mean field. Since that state isn't the collinear order that was calculated, neither of its temperatures is given as a value.", "The remaining notes are on the crystal's structure and ground state.", "The magnetic order is undecided, since the lowest states are too close to rank with confidence.", "The gap depends on the order: in r²SCAN+U and on the same k-points, another state, with opposed spins and no net moment, has a gap that is 0.13 eV wider."]}, "run_times": {"this_property": ["r²SCAN+U single point, 14 runs (46 atoms, spin-polarised): from 10 s (24 k-points) to 22 s (36 k-points) on 16 vCPUs, summing to 3.2 min.", "UppASD, classical Heisenberg Monte Carlo temperature scan with the model's ground state (1 spin and 7 couplings per cell, supercells of some thousands of spins): 27 s on 16 vCPUs (AMD EPYC).", "Together these used 58 vCPU-minutes."]}}